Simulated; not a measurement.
{"formula": "Sr2HfS4", "space_group": "Pbam", "property": "electronic permittivity and Born charges", "method": {"name": "HSE06 perturbation theory, with the ions held, on the structure from r²SCAN+rVV10", "program": "dft", "known_error": "In our tests of HSE06 on 19 crystals without moments, the electronic permittivity was typically 2% from the measured one, and at worst 35% too low."}, "notes": ["The indices and the reflectance, at normal incidence, hold well below the gap and above the vibrations, and the polarisability is by Clausius and Mossotti's relation. A single permittivity is a mean over directions, and the single index and the reflectance follow from the mean electronic permittivity. The principal indices are listed lowest first, and the birefringence is their spread.", "Tensors have x along a and y in the plane of a and b, and a Born tensor is that of the atom at its site's listed position, with a row for each direction of the field. An element's sites are numbered in the structure's order.", "The structure's stability wasn't tested in HSE06.", "The values leave out spin–orbit coupling.", "The remaining notes are on the crystal's structure and ground state.", "The gap in r²SCAN+rVV10 is typically 20 to 30% too narrow, by our tests."], "caution": "Some of these results are doubtful; see the notes after them.", "values": {"electronic_permittivity": 5.19, "refractive_index": 2.28, "principal_refractive_indices": [2.202, 2.265, 2.368], "birefringence": 0.166, "reflectance_below_the_gap": 0.152, "electronic_polarisability_Å3_per_formula_unit": 24.0, "electronic_permittivity_tensor": [[4.85, 0, 0], [0, 5.13, 0], [0, 0, 5.61]], "born_charges_e": [{"site": "Sr", "mean": 2.46, "tensor": [[2.87, 0.35, 0], [0.61, 2.38, 0], [0, 0, 2.12]]}, {"site": "Hf", "mean": 4.95, "tensor": [[3.28, -0.53, 0], [-0.51, 4.9, 0], [0, 0, 6.68]]}, {"site": "S1", "mean": -2.55, "tensor": [[-2.42, -0.33, 0], [-0.34, -1.86, 0], [0, 0, -3.37]]}, {"site": "S2", "mean": -2.38, "tensor": [[-2.09, 0.35, 0], [0.49, -2.97, 0], [0, 0, -2.09]]}]}, "structure": {"cell": {"a": 7.314, "b": 11.854, "c": 3.977}, "sites": [["Sr", "4g", 0.089, 0.3194, 0], ["Hf", "2b", 0, 0, 0.5], ["S", "4g", 0.2208, 0.0505, 0], ["S", "4h", 0.1231, 0.8033, 0.5]], "relaxed_in": "r²SCAN+rVV10", "starting_structure": "a calculated one from the Alexandria database"}, "ground_state": {"method": "r²SCAN+rVV10", "program": "dft", "energy_above_hull_meV_per_atom": 30, "magnetic_order": "none"}, "notes_on_the_results": {"notes": ["Those differ slightly, which adds to the error of any difference between the runs, and can by itself fail a check.", "The field's k-mesh was a little too coarse. So HSE06's response is corrected by two thirds of the change that r²SCAN shows from that mesh to a converged one, since HSE06's electronic permittivity changed by about that share in our tests. Uncorrected, the mean electronic permittivity is 5.10."]}, "run_times": {"this_property": ["HSE06 single point (14 atoms, 16 k-points): 29 s on 16 vCPUs (Intel Xeon).", "HSE06 DFPT permittivity and Born charges with their ground state (14 atoms, 16 k-points): 14 min on 16 vCPUs (Intel Xeon).", "r²SCAN DFPT permittivity and Born charges with their ground state (14 atoms, 16 k-points): 52 s on 16 vCPUs (Intel Xeon).", "r²SCAN DFPT permittivity and Born charges with their ground state (14 atoms, 48 k-points, further k-points of its own for the field's response): 37 s on 16 vCPUs (AMD EPYC).", "Together these used 4.2 vCPU-hours."]}}